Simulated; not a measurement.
{"formula": "La2Y2Rh3", "space_group": "I2_13", "property": "electric field gradients and quadrupole couplings", "method": {"name": "r²SCAN", "program": "dft", "known_error": "In our tests on 74 crystals, 83 quadrupole couplings of various elements lay typically 10% from the measured ones, and within 25% four times in five, though small ones can be far off."}, "notes": ["The gradients are for atoms at rest. Vzz is the tensor's principal value of largest size. A coupling is the size of eQVzz/h, for the isotope's tabulated quadrupole moment Q (Stone, IAEA, INDC(NDS)-0833, 2021)."], "caution": "Some of these results are doubtful; see the notes after them.", "values": {"sites": {"La": {"Vzz_1e21_V_per_m2": -6.11, "asymmetry": 0.0, "Vzz_axis": "along ⟨111⟩", "isotope": "139La", "quadrupole_coupling_size_MHz": 30.4, "highest_NQR_line_MHz": 6.52}, "Y": {"Vzz_1e21_V_per_m2": 0.61, "asymmetry": 0.0}, "Rh": {"Vzz_1e21_V_per_m2": 11.3, "asymmetry": 0.8}}}, "structure": {"cell": {"a": 8.796}, "sites": [["La", "8a", 0.0572, 0.0572, 0.0572], ["Y", "8a", 0.303, 0.303, 0.303], ["Rh", "12b", 0.419, 0, 0.25]], "relaxed_in": "r²SCAN", "starting_structure": "a calculated one from the Alexandria database"}, "ground_state": {"method": "r²SCAN", "program": "dft", "energy_above_hull_meV_per_atom": 10, "magnetic_order": "none"}, "notes_on_the_results": {"notes": ["Among the atoms of La, Vzz lies along 4 different directions.", "At Y and Rh, a coarser mesh of k-points may change the gradient by up to a quarter, or by 0.04 × 10²¹ V/m² where it is small.", "Where the asymmetry is near 1, Vzz's sign and axis say little."]}, "run_times": {"this_property": ["r²SCAN single point with electric field gradients (14 atoms, 500 k-points): 13 s on 16 vCPUs (AMD EPYC).", "r²SCAN single point with electric field gradients (14 atoms, 256 k-points): 35 s on 4 vCPUs (AMD EPYC).", "Together these used 5.8 vCPU-minutes."]}}